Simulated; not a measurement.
{"formula": "Na4SeO5", "space_group": "P-1", "property": "refractive index and optical absorption", "method": {"name": "r²SCAN by independent particles, moved to HSE06's gap, without excitons, local fields, phonons or spin–orbit coupling", "program": "dft", "known_error": "In our tests on 54 crystals with direct gaps over 1.2 eV, it missed the refractive index measured below the gap by 3% on average, while Abbe numbers were about a quarter too high, and absorption near the edge was often only half the measured."}, "notes": ["The onsets share the error of HSE06's gap. In our tests on 150 semiconductors to which it gave 1 to 4 eV, HSE06 missed the measured gap by 0.3 eV on average, and was up to about 1 eV too narrow in ionic ones.", "The remaining notes are on the crystal's structure and ground state.", "The gap in r²SCAN is typically 20 to 30% too narrow, by our tests."], "caution": "The crystal's structure or ground state is in some doubt; see the notes after the results.", "structure": {"cell": {"a": 5.561, "b": 9.82, "c": 9.828, "alpha": 113.35, "beta": 96.34, "gamma": 95.92}, "sites": [["Na", "1a", 0, 0, 0], ["Na", "1h", 0.5, 0.5, 0.5], ["Na", "2i", 0.0015, 0.3982, 0.6009], ["Na", "2i", 0.0064, 0.8083, 0.2002], ["Na", "2i", 0.2372, 0.5497, 0.9358], ["Na", "2i", 0.2482, 0.9422, 0.5432], ["Na", "2i", 0.2687, 0.3581, 0.1544], ["Na", "2i", 0.2791, 0.1643, 0.3622], ["Na", "2i", 0.4949, 0.9009, 0.0956], ["Se", "2i", 0.2139, 0.7797, 0.755], ["Se", "2i", 0.484, 0.2952, 0.7335], ["O", "2i", 0.0523, 0.3511, 0.3422], ["O", "2i", 0.1186, 0.9464, 0.7719], ["O", "2i", 0.1355, 0.7738, 0.9263], ["O", "2i", 0.208, 0.6088, 0.1907], ["O", "2i", 0.2097, 0.1906, 0.6035], ["O", "2i", 0.3257, 0.7288, 0.5839], ["O", "2i", 0.3825, 0.318, 0.8982], ["O", "2i", 0.4001, 0.8773, 0.3167], ["O", "2i", 0.412, 0.4539, 0.7081], ["O", "2i", 0.4773, 0.157, 0.1521]], "relaxed_in": "r²SCAN", "starting_structure": "a calculated one from the Materials Project"}, "values": {"refractive_index_at_long_wavelengths": 1.67, "electronic_permittivity": 2.79, "refractive_index_at_589_nm": 1.7, "refractive_index_at_589_nm_by_polarisation": {"at 27° from c": 1.68, "at 14° from b": 1.68, "at 37° from a": 1.74}, "birefringence_at_long_wavelengths": 0.054, "birefringence_at_589_nm": 0.061, "abbe_number": 34, "onset_of_direct_absorption_at_1_per_μm_eV": 4.27, "onset_above_band_gap_eV": 0.89, "onset_of_direct_absorption_at_10_per_μm_eV": 4.98, "direct_absorption_at_589_nm_per_μm": 0, "efficiency_of_an_ideal_solar_cell_0.5_μm_thick_by_direct_absorption_percent": 0.1}, "ground_state": {"method": "r²SCAN", "program": "dft", "energy_above_hull_meV_per_atom": 0, "magnetic_order": "none"}, "notes_on_the_results": {"notes": ["Every transition is moved up by 1.27 eV, which makes the least direct gap 3.44 eV, as in HSE06. The band gap in HSE06 is 3.38 eV, and without phonons nothing is absorbed between the two.", "The transition across r²SCAN's least direct gap, at Γ, is forbidden or nearly so: its Kane energy 2|p|²/m is under 0.01 eV. The first transition at that point whose mean Kane energy is 1 eV or more lies 0.90 eV higher.", "Direct absorption that is under 1 per μm, but can still matter in a thick piece, begins at the least direct gap of 3.44 eV.", "Some polarisation reaches 1 per μm at 4.22 eV, and at 4.35 eV all of them do, a spread of 0.13 eV. The first polarisation lies at 21° from c and the last at 47° from b, 88° apart.", "Up to 10 eV, the mean ε₂, smoothed by 0.1 eV, has peaks of 1.6 at 5.5 eV, 1.3 at 7.4 eV and 1.8 at 8.4 eV.", "The remaining notes are on the crystal's structure and ground state.", "Learned potentials relaxed some other structures of this formula and put them higher, and DFT didn't calculate them, so one may still be lower."]}, "run_times": {"this_property": ["HSE06 single point with band energies (40 atoms, 24 k-points, bands at 5 k-points): 44 s on 32 vCPUs (AMD EPYC).", "r²SCAN single point with independent-particle optics (40 atoms, 45 k-points, 273 bands, k·p interpolation between the k-points): 71 s on 16 vCPUs (AMD EPYC).", "r²SCAN single point with independent-particle optics (40 atoms, 45 k-points, 1 k-point for the optics, 55 empty bands): 31 s on 16 vCPUs (AMD EPYC).", "Together these used 51 vCPU-minutes."]}}